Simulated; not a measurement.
{"material": "Pnma PdSi(111) on I-4 Ni₃P(101)", "family": "joints between two conductors", "design": {"substrate": "Ni3P", "film": "PdSi", "fit": 1}, "method": "One abrupt interface between two stoichiometric slabs in vacuum, at 0 K, with the film strained to the substrate. Indices are on the axes of each space group's standard setting. Each crystal was relaxed beforehand in r²SCAN+rVV10 in VASP. The learned potential PET-MAD ranked its faces and endings, and with D3 chose the arrangement, and but for magnetic metals and some other magnets set the film's thinning and inner displacements and each slab's far face, which DFT holds as they are. r²SCAN+rVV10 in our DFT code (PAW, 480 eV, dipole correction) relaxed up to 6 Å on each side of the interface, and the same atoms of each slab alone, for up to three pairs of endings. The values are those of the pair with the highest work of separation less the cost of its two cuts, which is the potential's less what the bare slabs gain in DFT.", "check_against_measurements": {"summary": "The works were compared with published values for 30 pairs. The 6 pairs of solid elements, whose values rest on estimated surface energies, were 0.27 J/m² off (root mean square), but the 24 of a metal on a carbide, nitride or boride, mostly measured as liquid drops and then raised by 28% (the median by which the solid metals' calculated surface energies exceed their liquids' measured surface tensions), were 1.3 J/m² too high on average, and their differences hardly beat predicting none (1.15 against 1.26 J/m²). The work functions of 41 faces, nearly all of elements, were 0.31 eV off, and 0.11 eV too low on average. Works between other compounds, and the distance, are unchecked. About a fifth of the library was added after this comparison: most of its magnets, ordered alloys and semimetals, every crystal of over 24 atoms, and those with Pr, Nd or a noble gas.", "properties": {"work of separation": {"bar": "missed, with an error in a change of 1.18 J/m², against a bar of 0.45 and 1.44 for predicting no change", "least_change_taken_as_resolved": "1.45 J/m²"}, "contact potential": {"bar": "missed, with an error in a change of 0.41 eV, against a bar of 0.30 and 0.82 for predicting no change", "least_change_taken_as_resolved": "0.45 eV"}}}, "warnings": ["Nothing tests how far the two crystals would react in time, or whether this interface could be grown. Other faces, endings or oxygen contents can give very different values."], "caution": "Some of these results are doubtful; see the notes after them.", "substrate": {"formula": "Ni3P", "space_group": "I-4", "lattice_lengths_A": [8.844, 8.844, 4.317], "face": "(101)", "cells_in_the_ending": 1, "outer_planes_before_relaxing": "NiP, Ni₃ at 0.7 Å, Ni₂ at 1.2 Å, P at 1.7 Å", "on_the_relaxed_bare_face": "each element's outermost atom lies at a depth of 0.0 Å for P and 0.4 Å for Ni", "bare_work_function_eV": 5.02}, "film": {"formula": "PdSi", "space_group": "Pnma", "lattice_lengths_A": [5.599, 3.411, 6.148], "face": "(111)", "cells_in_the_ending": 1, "outer_planes_before_relaxing": "PdSi, PdSi₂ at 0.4 Å, Si at 0.8 Å, Pd₂ at 1.7 Å", "on_the_relaxed_bare_face": "each element's outermost atom lies at a depth of 0.0 Å for Si and 0.3 Å for Pd", "note": "The lattice lengths are the unstrained crystal's, and the bare levels the strained film's.", "bare_work_function_eV": 4.88}, "fit": "3 cells of PdSi(111) on 3 of Ni₃P(101), with [1-10] along [1-1-1], in 130.6 Å² and 264 atoms; the film is strained by +1.8% and −4.2% in the plane and +1.2% along its normal", "values": {"work_of_separation_J_per_m2": 3.36, "shortest_distance_across_A": 2.18, "contact_potential_eV": -0.14}, "standard_errors": {}, "definitions": {"work_of_separation_J_per_m2": "The energy to part the interface into two relaxed slabs, with the film still strained.", "shortest_distance_across_A": "The shortest distance between an atom of the substrate and one of the film.", "contact_potential_eV": "The film's work function less the substrate's, on the bare faces that join."}, "search": ["the learned potential PET-MAD, with D3's dispersion, relaxed 126 placings of 9 pairs of endings, and has a work of separation of 3.59 J/m² for this one", "Ni₃P ends, before relaxing and in one cell of its face, in NiP, Ni₃ at 0.7 Å, Ni₂ at 1.2 Å, P at 1.7 Å", "PdSi ends, before relaxing and in one cell of its face, in PdSi, PdSi₂ at 0.4 Å, Si at 0.8 Å, Pd₂ at 1.7 Å"], "other_endings": ["in the same DFT with PdSi ending in Pd, PdSi at 0.9 Å, PdSi₂ at 1.2 Å, Si at 1.6 Å (the cut goes through a plane of Pd₂, and leaves it partly filled, with Pd), which ranks 0.29 J/m² behind: contact potential −0.16 eV and work of separation 2.99 J/m², with a bare work function of 4.86 eV for PdSi and Si–Ni nearest across (its joined cell's furthest atom, of Si, moved 2.03 Å; less sure, for a rearranged joined cell)", "in the same DFT with Ni₃P ending in Ni₃, P at 0.3 Å, NiP at 0.7 Å, Ni₂ at 1.2 Å, which ranks 0.41 J/m² behind: contact potential +0.00 eV and work of separation 3.07 J/m², with a bare work function of 4.88 eV for Ni₃P and Si–Ni nearest across (its joined cell's furthest atom, of Si, moved 2.08 Å; less sure, for a rearranged joined cell and the start of a reaction or of mixing)"], "bonding": "shortest distance across 2.18 Å (Si–Ni, the film's atom first); contacts within 1.17 times their covalent radii and 0.7 Å of both atoms' shortest: Si–Ni 27.6 per nm² at 2.18–2.57 Å, Si–P 0.8 per nm² at 2.20 Å, Pd–P 1.5 per nm² at 2.34–2.38 Å, Pd–Ni 13.0 per nm² at 2.59–3.01 Å", "structure": {"cell_A": [[6.616, 0.0, 0.0], [2.113, 19.735, 0.0], [0.0, 0.0, 38.4]], "symbols": "Ni Ni Ni P P Ni Ni Ni P Ni Ni Ni Ni Ni Ni P Ni Ni Ni P P Ni Ni Ni P Ni Ni Ni Ni Ni Ni P Ni Ni Ni P P Ni Ni Ni P Ni Ni Ni Ni Ni Ni P Ni Ni Ni P P Ni Ni Ni P Ni Ni Ni Ni Ni Ni P Ni Ni Ni P P Ni Ni Ni P Ni Ni Ni Ni Ni Ni P Ni Ni Ni P P Ni Ni Ni P Ni Ni Ni Ni Ni Ni P Ni Ni Ni P P Ni Ni Ni P Ni Ni Ni Ni Ni Ni P Ni Ni Ni P P Ni Ni Ni P Ni Ni Ni Ni Ni Ni P Ni Ni Ni P P Ni Ni Ni P Ni Ni Ni Ni Ni Ni P Pd Pd Si Pd Si Si Pd Si Pd Pd Si Pd Si Si Pd Si Pd Pd Si Pd Si Si Pd Si Pd Pd Si Pd Si Si Pd Si Pd Pd Si Pd Si Si Pd Si Pd Pd Si Pd Si Si Pd Si Pd Pd Si Pd Si Si Pd Si Pd Pd Si Pd Si Si Pd Si Pd Pd Si Pd Si Si Pd Si Pd Pd Si Pd Si Si Pd Si Pd Pd Si Pd Si Si Pd Si Pd Pd Si Pd Si Si Pd Si Pd Pd Si Pd Si Si Pd Si Pd Pd Si Pd Si Si Pd Si Pd Pd Si Pd Si Si Pd Si", "substrate_atoms": 144, "positions_from_the_learned_potential_A": [[6.26, 0.71, 7.15], [2.31, 2.32, 7.31], [2.93, 6.47, 7.6], [4.15, 1.17, 7.44], [2.23, 4.45, 7.79], [6.82, 3.5, 8.02], [4.28, 3.44, 8.14], [5.3, 5.79, 8.34], [0.93, 1.4, 8.66], [0.97, 5.77, 9.05], [5.45, 1.6, 9.29], [3.06, 1.11, 9.6], [3.45, 5.11, 9.71], [1.82, 3.24, 9.84], [5.95, 4.05, 10.2], [4.02, 3.04, 10.33], [5.59, 6.32, 10.82], [0.8, 1.08, 10.87], [1.46, 5.24, 11.4], [3.42, 6.45, 11.41], [0.73, 3.21, 11.78], [5.36, 2.19, 11.84], [2.76, 2.1, 11.97], [3.95, 4.43, 12.09], [6.14, 0.15, 12.54], [6.16, 4.63, 12.94], [4.06, 0.34, 13.16], [2.34, 6.46, 13.4], [2.09, 3.88, 13.55], [0.46, 1.98, 13.63], [4.64, 2.77, 14.09], [2.67, 1.81, 14.21], [4.13, 5.07, 14.69], [6.7, 6.42, 14.74], [6.76, 3.99, 15.26], [1.98, 5.23, 15.29], [6.11, 1.95, 15.64], [3.94, 0.98, 15.81], [1.39, 0.81, 15.83], [2.48, 3.18, 15.98], [5.47, 5.43, 16.39], [4.82, 3.37, 16.62], [3.31, 5.57, 17.08], [0.69, 4.85, 17.61], [5.53, 3.37, 18.85], [5.63, 0.79, 17.56], [1.08, 2.24, 17.81], [3.11, 19.71, 18.13], [6.96, 7.29, 7.15], [3.01, 8.9, 7.31], [3.63, 13.05, 7.6], [4.86, 7.74, 7.44], [2.93, 11.03, 7.79], [7.52, 10.07, 8.02], [4.99, 10.01, 8.14], [6.01, 12.37, 8.34], [1.63, 7.98, 8.66], [1.68, 12.35, 9.05], [6.16, 8.18, 9.29], [3.76, 7.69, 9.6], [4.15, 11.69, 9.71], [2.52, 9.82, 9.84], [6.66, 10.62, 10.2], [4.73, 9.62, 10.33], [6.29, 12.9, 10.82], [1.5, 7.66, 10.87], [2.16, 11.82, 11.4], [4.12, 13.03, 11.41], [1.44, 9.79, 11.78], [6.07, 8.76, 11.84], [3.46, 8.68, 11.97], [4.65, 11.01, 12.09], [6.85, 6.73, 12.54], [6.87, 11.2, 12.96], [4.75, 6.9, 13.17], [3.02, 13.02, 13.4], [2.77, 10.42, 13.56], [1.11, 8.56, 13.66], [5.27, 9.37, 14.11], [3.36, 8.37, 14.23], [4.84, 11.65, 14.77], [7.39, 12.99, 14.78], [7.28, 10.54, 15.28], [2.67, 11.77, 15.24], [6.65, 8.5, 15.66], [4.71, 7.51, 15.81], [2.08, 7.44, 15.8], [3.12, 9.78, 16.02], [6.14, 12.08, 16.51], [5.43, 9.94, 16.97], [4.05, 12.06, 17.23], [1.61, 11.77, 17.21], [1.08, 8.97, 17.58], [5.87, 6.88, 18.03], [3.57, 8.13, 17.96], [1.67, 6.85, 17.93], [7.66, 13.86, 7.15], [3.72, 15.48, 7.31], [4.34, 19.63, 7.6], [5.56, 14.32, 7.44], [3.64, 17.6, 7.79], [8.22, 16.65, 8.02], [5.69, 16.59, 8.14], [6.71, 18.94, 8.34], [2.34, 14.56, 8.66], [2.38, 18.93, 9.05], [6.86, 14.75, 9.29], [4.46, 14.27, 9.6], [4.86, 18.27, 9.71], [3.23, 16.4, 9.84], [7.36, 17.2, 10.2], [5.43, 16.2, 10.33], [7.0, 19.48, 10.82], [2.21, 14.24, 10.87], [2.87, 18.4, 11.4], [4.83, 19.61, 11.41], [2.14, 16.37, 11.78], [6.77, 15.34, 11.84], [4.17, 15.26, 11.97], [5.36, 17.59, 12.09], [7.55, 13.31, 12.54], [7.57, 17.78, 12.95], [5.45, 13.45, 13.16], [3.76, 19.61, 13.38], [3.47, 17.02, 13.52], [1.81, 15.14, 13.67], [5.96, 15.97, 14.07], [4.03, 14.93, 14.18], [5.61, 18.26, 14.68], [8.12, 19.61, 14.74], [8.12, 17.2, 15.3], [3.42, 18.39, 15.21], [7.31, 15.15, 15.6], [5.33, 14.08, 15.71], [2.78, 13.97, 15.78], [4.04, 16.4, 15.86], [6.93, 18.68, 16.42], [6.27, 16.6, 16.98], [4.75, 18.75, 16.99], [8.02, 18.12, 18.31], [2.06, 15.76, 17.36], [7.03, 13.97, 17.47], [4.52, 14.92, 17.92], [2.74, 13.69, 17.98], [4.08, 9.21, 31.25], [5.02, 6.51, 30.96], [7.3, 7.06, 30.52], [7.49, 11.91, 30.12], [3.2, 10.99, 30.06], [5.85, 10.15, 30.09], [1.52, 9.23, 29.79], [3.27, 7.58, 29.72], [5.76, 8.05, 28.77], [5.04, 11.99, 28.57], [2.34, 5.89, 27.82], [2.55, 10.78, 27.58], [4.97, 9.91, 27.43], [7.5, 9.01, 27.42], [3.29, 8.11, 27.26], [4.98, 6.42, 27.01], [0.8, 6.9, 26.25], [6.72, 10.84, 25.96], [2.53, 11.29, 25.21], [4.24, 9.61, 24.96], [6.67, 8.74, 24.75], [2.57, 7.81, 24.82], [5.0, 6.94, 24.61], [5.21, 11.84, 24.37], [7.6, 12.27, 23.66], [1.85, 9.67, 23.33], [4.25, 10.03, 22.49], [6.02, 8.42, 22.4], [1.85, 7.59, 22.14], [4.3, 6.75, 22.17], [5.11, 12.31, 22.04], [6.88, 10.6, 21.73], [2.77, 11.12, 20.87], [3.59, 8.44, 20.6], [5.49, 8.94, 19.05], [7.42, 7.7, 19.97], [3.93, 6.24, 19.27], [4.72, 11.86, 19.42], [6.92, 10.87, 19.39], [2.97, 10.26, 18.41], [2.58, 15.79, 31.25], [3.51, 13.09, 30.96], [5.8, 13.64, 30.52], [5.99, 18.49, 30.12], [8.31, 17.57, 30.06], [4.35, 16.73, 30.09], [6.64, 15.81, 29.79], [1.77, 14.16, 29.72], [4.26, 14.63, 28.77], [3.54, 18.57, 28.57], [7.45, 12.47, 27.82], [7.67, 17.36, 27.58], [3.47, 16.48, 27.43], [6.0, 15.58, 27.42], [1.79, 14.69, 27.26], [3.48, 13.0, 27.01], [5.91, 13.48, 26.25], [5.22, 17.42, 25.96], [7.65, 17.86, 25.21], [2.74, 16.19, 24.96], [5.16, 15.32, 24.75], [7.69, 14.39, 24.82], [3.5, 13.52, 24.61], [3.7, 18.42, 24.37], [6.14, 18.87, 23.62], [6.92, 16.22, 23.32], [2.73, 16.77, 22.55], [4.41, 14.99, 22.36], [6.76, 14.07, 22.27], [2.73, 13.16, 22.17], [3.66, 18.96, 22.05], [5.34, 17.26, 21.75], [7.73, 17.75, 21.02], [1.87, 15.11, 20.94], [4.17, 15.62, 20.0], [6.01, 13.88, 19.92], [1.62, 12.96, 19.73], [3.6, 17.16, 18.03], [5.43, 17.77, 19.44], [7.14, 15.97, 19.04], [5.58, 2.63, 31.25], [8.63, 19.67, 30.96], [2.18, 0.48, 30.52], [2.38, 5.33, 30.12], [4.7, 4.42, 30.06], [0.73, 3.57, 30.09], [3.02, 2.66, 29.79], [4.77, 1.0, 29.72], [0.65, 1.47, 28.77], [6.54, 5.41, 28.57], [5.95, 19.05, 27.82], [4.05, 4.2, 27.58], [6.47, 3.33, 27.43], [2.39, 2.43, 27.42], [4.79, 1.54, 27.26], [8.6, 19.58, 27.01], [2.3, 0.32, 26.25], [1.61, 4.26, 25.96], [4.03, 4.71, 25.21], [5.74, 3.03, 24.96], [1.55, 2.16, 24.75], [4.08, 1.24, 24.82], [6.5, 0.36, 24.61], [6.71, 5.26, 24.37], [2.53, 5.73, 23.62], [3.33, 3.09, 23.31], [5.81, 3.58, 22.62], [0.85, 1.89, 22.28], [3.2, 0.97, 22.2], [5.8, 0.09, 22.12], [6.8, 5.79, 22.0], [1.93, 4.15, 21.53], [4.33, 4.68, 21.1], [4.9, 1.96, 20.9], [0.7, 2.68, 19.95], [2.45, 0.83, 19.78], [6.93, 19.7, 19.58], [6.38, 5.31, 19.66], [2.72, 3.93, 19.08], [3.48, 2.0, 17.85]], "relaxed_positions_A": [[6.26, 0.71, 7.15], [2.31, 2.32, 7.31], [2.93, 6.47, 7.6], [4.15, 1.17, 7.44], [2.23, 4.45, 7.79], [6.82, 3.5, 8.02], [4.28, 3.44, 8.14], [5.3, 5.79, 8.34], [0.93, 1.4, 8.66], [0.97, 5.77, 9.05], [5.45, 1.6, 9.29], [3.06, 1.11, 9.6], [3.45, 5.11, 9.71], [1.82, 3.24, 9.84], [5.95, 4.05, 10.2], [4.02, 3.04, 10.33], [5.59, 6.32, 10.82], [0.8, 1.08, 10.87], [1.46, 5.24, 11.4], [3.42, 6.45, 11.41], [0.73, 3.21, 11.78], [5.36, 2.19, 11.84], [2.76, 2.1, 11.97], [3.95, 4.43, 12.09], [6.14, 0.15, 12.54], [6.17, 4.63, 12.95], [4.05, 0.33, 13.16], [2.33, 6.46, 13.41], [2.1, 3.87, 13.56], [0.46, 1.99, 13.65], [4.62, 2.76, 14.09], [2.66, 1.79, 14.25], [4.14, 5.07, 14.68], [6.72, 6.45, 14.75], [6.76, 4.01, 15.25], [2.0, 5.23, 15.29], [6.1, 1.95, 15.65], [3.93, 0.99, 15.88], [1.38, 0.79, 15.88], [2.46, 3.18, 16.02], [5.49, 5.43, 16.38], [4.79, 3.38, 16.58], [3.35, 5.58, 17.08], [0.71, 4.87, 17.63], [5.52, 3.32, 18.83], [5.65, 0.82, 17.6], [1.15, 2.2, 17.89], [3.14, 19.69, 18.12], [6.96, 7.29, 7.15], [3.01, 8.9, 7.31], [3.63, 13.05, 7.6], [4.86, 7.74, 7.44], [2.93, 11.03, 7.79], [7.52, 10.07, 8.02], [4.99, 10.01, 8.14], [6.01, 12.37, 8.34], [1.63, 7.98, 8.66], [1.68, 12.35, 9.05], [6.16, 8.18, 9.29], [3.76, 7.69, 9.6], [4.15, 11.69, 9.71], [2.52, 9.82, 9.84], [6.66, 10.62, 10.2], [4.73, 9.62, 10.33], [6.29, 12.9, 10.82], [1.5, 7.66, 10.87], [2.16, 11.82, 11.4], [4.12, 13.03, 11.41], [1.44, 9.79, 11.78], [6.07, 8.76, 11.84], [3.46, 8.68, 11.97], [4.65, 11.01, 12.09], [6.85, 6.73, 12.54], [6.87, 11.2, 12.96], [4.75, 6.89, 13.17], [3.02, 13.02, 13.4], [2.78, 10.42, 13.57], [1.12, 8.57, 13.68], [5.27, 9.36, 14.11], [3.36, 8.37, 14.25], [4.83, 11.67, 14.76], [7.39, 12.99, 14.79], [7.26, 10.55, 15.27], [2.66, 11.77, 15.24], [6.65, 8.52, 15.69], [4.72, 7.51, 15.83], [2.09, 7.45, 15.84], [3.12, 9.79, 16.04], [6.1, 12.08, 16.5], [5.43, 9.95, 17.0], [4.02, 12.05, 17.24], [1.57, 11.77, 17.18], [1.05, 8.93, 17.64], [5.77, 6.83, 18.08], [3.59, 8.16, 17.98], [1.7, 6.84, 17.97], [7.66, 13.86, 7.15], [3.72, 15.48, 7.31], [4.34, 19.63, 7.6], [5.56, 14.32, 7.44], [3.64, 17.6, 7.79], [8.22, 16.65, 8.02], [5.69, 16.59, 8.14], [6.71, 18.94, 8.34], [2.34, 14.56, 8.66], [2.38, 18.93, 9.05], [6.86, 14.75, 9.29], [4.46, 14.27, 9.6], [4.86, 18.27, 9.71], [3.23, 16.4, 9.84], [7.36, 17.2, 10.2], [5.43, 16.2, 10.33], [7.0, 19.48, 10.82], [2.21, 14.24, 10.87], [2.87, 18.4, 11.4], [4.83, 19.61, 11.41], [2.14, 16.37, 11.78], [6.77, 15.34, 11.84], [4.17, 15.26, 11.97], [5.36, 17.59, 12.09], [7.55, 13.31, 12.54], [7.58, 17.78, 12.96], [5.45, 13.44, 13.16], [3.75, 19.62, 13.4], [3.48, 17.02, 13.53], [1.81, 15.15, 13.69], [5.96, 15.98, 14.09], [4.04, 14.92, 14.19], [5.62, 18.28, 14.69], [8.11, 19.62, 14.76], [8.1, 17.21, 15.31], [3.41, 18.39, 15.21], [7.31, 15.15, 15.61], [5.34, 14.09, 15.73], [2.8, 13.97, 15.79], [4.04, 16.39, 15.88], [6.91, 18.69, 16.45], [6.26, 16.58, 17.02], [4.74, 18.69, 16.98], [8.02, 18.12, 18.33], [2.05, 15.76, 17.36], [7.02, 13.97, 17.51], [4.46, 14.88, 17.92], [2.68, 13.66, 18.02], [4.03, 9.23, 31.33], [4.96, 6.53, 31.04], [7.24, 7.08, 30.59], [7.44, 11.93, 30.2], [3.14, 11.01, 30.13], [5.79, 10.17, 30.16], [1.47, 9.25, 29.86], [3.21, 7.6, 29.8], [5.71, 8.06, 28.84], [4.98, 12.01, 28.65], [2.28, 5.91, 27.9], [2.5, 10.8, 27.65], [4.91, 9.92, 27.5], [7.45, 9.02, 27.5], [3.24, 8.13, 27.34], [4.93, 6.44, 27.09], [0.75, 6.92, 26.32], [6.67, 10.86, 26.04], [2.48, 11.3, 25.28], [4.19, 9.63, 25.04], [6.61, 8.75, 24.83], [2.52, 7.83, 24.9], [4.94, 6.96, 24.69], [5.15, 11.86, 24.44], [7.55, 12.28, 23.71], [1.82, 9.68, 23.38], [4.22, 10.02, 22.54], [6.02, 8.43, 22.43], [1.81, 7.59, 22.17], [4.3, 6.75, 22.23], [5.09, 12.3, 22.08], [6.88, 10.61, 21.76], [2.77, 11.11, 20.9], [3.6, 8.4, 20.63], [5.54, 8.93, 19.08], [7.41, 7.59, 19.99], [3.87, 6.24, 19.32], [4.7, 11.82, 19.45], [6.94, 10.92, 19.41], [2.92, 10.28, 18.42], [2.52, 15.81, 31.33], [3.46, 13.11, 31.04], [5.74, 13.65, 30.59], [5.94, 18.51, 30.2], [8.26, 17.59, 30.13], [4.29, 16.74, 30.16], [6.58, 15.83, 29.86], [1.71, 14.18, 29.8], [4.21, 14.64, 28.84], [3.48, 18.58, 28.65], [7.4, 12.49, 27.9], [7.61, 17.38, 27.65], [3.41, 16.5, 27.5], [5.95, 15.6, 27.5], [1.74, 14.71, 27.34], [3.43, 13.02, 27.09], [5.86, 13.5, 26.32], [5.17, 17.43, 26.04], [7.6, 17.88, 25.28], [2.69, 16.21, 25.04], [5.11, 15.33, 24.83], [7.64, 14.41, 24.9], [3.44, 13.54, 24.69], [3.65, 18.44, 24.44], [6.1, 18.89, 23.67], [6.9, 16.23, 23.38], [2.68, 16.77, 22.61], [4.37, 15.01, 22.42], [6.71, 14.08, 22.3], [2.72, 13.15, 22.24], [3.64, 18.95, 22.11], [5.34, 17.27, 21.79], [7.73, 17.76, 21.03], [1.85, 15.12, 21.03], [4.15, 15.6, 20.04], [5.98, 13.86, 19.92], [1.62, 12.98, 19.82], [3.6, 17.13, 18.08], [5.44, 17.74, 19.46], [7.17, 15.96, 19.07], [5.53, 2.65, 31.33], [8.58, 19.68, 31.04], [2.13, 0.5, 30.59], [2.32, 5.35, 30.2], [4.65, 4.43, 30.13], [0.68, 3.59, 30.16], [2.97, 2.67, 29.86], [4.72, 1.02, 29.8], [0.59, 1.49, 28.84], [6.48, 5.43, 28.65], [5.9, 19.07, 27.9], [4.0, 4.22, 27.65], [6.41, 3.34, 27.5], [2.34, 2.44, 27.5], [4.74, 1.55, 27.34], [8.54, 19.6, 27.09], [2.25, 0.34, 26.32], [1.55, 4.28, 26.04], [3.98, 4.73, 25.28], [5.69, 3.05, 25.04], [1.5, 2.18, 24.83], [4.02, 1.25, 24.9], [6.45, 0.38, 24.69], [6.65, 5.28, 24.44], [2.49, 5.76, 23.69], [3.29, 3.09, 23.38], [5.77, 3.57, 22.68], [0.85, 1.89, 22.32], [3.18, 0.97, 22.22], [5.79, 0.08, 22.18], [6.78, 5.76, 22.05], [1.93, 4.14, 21.57], [4.31, 4.67, 21.14], [4.92, 1.94, 20.93], [0.67, 2.72, 19.98], [2.47, 0.8, 19.81], [6.92, 19.69, 19.62], [6.32, 5.27, 19.69], [2.71, 3.96, 19.09], [3.53, 2.03, 17.92]], "largest_force_eV_per_A": 0.028}, "notes_on_the_results": {"warnings": ["The joined cell has rearranged, moving an atom of Ni in Ni₃P by 2.4 Å and an atom of Si in PdSi by 2.2 Å, and another search could end elsewhere.", "The crystals have begun to react or mix, and the values include that. These atoms have lost at least half of their shortest bonds to their own crystal, and are bonded to the other: 2 Si of PdSi (from Pd to Ni)."]}, "run_times": ["structure search with the learned potential PET-MAD and D3 (264 atoms): 1,147 s on 16 vCPUs (Intel Xeon).", "r²SCAN+rVV10 relaxation of a slab in our DFT code, 7 runs (120 to 264 atoms): 385 to 2,845 s each on 16 vCPUs (Intel Xeon).", "r²SCAN+rVV10 single point of a slab in our DFT code, 3 runs (264 atoms): 474 to 582 s each on 60 vCPUs (AMD EPYC, Intel Xeon).", "r²SCAN+rVV10 single point of a slab in our DFT code, 4 runs (120 to 144 atoms): 164 to 340 s each on 16 vCPUs (Intel Xeon)."]}